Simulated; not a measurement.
{"formula": "BaCa3Zn4", "space_group": "P4/mmm", "property": "Bader charges", "method": {"name": "r²SCAN, with Bader's analysis of the density", "program": "our DFT code", "known_error": "In our tests on over 100 crystals, our DFT code's and VASP's mean charges of an element differed by 0.01 e in the median, and by about 0.3 e at most, in perchlorates, where our DFT code's match a calculation with all the electrons."}, "notes": ["A Bader charge is not an oxidation state: in a salt it's usually smaller, and in an alloy it also counts how the atoms share the space.", "Our own script averages the atoms' charges, and gives any maximum of the density on a bond between two like atoms of a non-metal or metalloid to those atoms.", "Electrons between the atoms, as in an electride, count as an atom's unless the density has a maximum there."], "values": {"mean_charges_e": {"Ba": 0.98, "Ca": 1.29, "Zn": -1.21}, "mean_basin_volumes_Å3": {"Ba": 29.1, "Ca": 16.2, "Zn": 34.3}}, "structure": {"cell": {"a": 5.369, "c": 7.449}, "sites": [["Ba", "1a", 0, 0, 0], ["Ca", "1b", 0, 0, 0.5], ["Ca", "1c", 0.5, 0.5, 0], ["Ca", "1d", 0.5, 0.5, 0.5], ["Zn", "4i", 0, 0.5, 0.2774]], "relaxed_in": "r²SCAN", "starting_structure": "a calculated one from the Alexandria database"}, "ground_state": {"method": "r²SCAN", "program": "our DFT code", "energy_above_hull_meV_per_atom": 69, "magnetic_order": "none"}, "run_times": {"this_property": ["Our DFT code, r²SCAN single point with Bader charges (8 atoms, 400 k-points): 9 s on 4 vCPUs (AMD EPYC)."]}}